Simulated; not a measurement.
{"formula": "Ag2CdSnSe2S2", "space_group": "Fmm2", "property": "point defect", "of": {"defect": "interstitial H"}, "method": {"name": "HSE06 supercell at one k-point, with the atoms held where r²SCAN+rVV10 left them after a search in PBEsol, and corrected for its size", "program": "VASP 6.6.1, with our DFT code for the band gap and the permittivities, and pydefect 0.10.1 for the correction", "known_error": "Hydrogen's levels were 0.09 eV from measured ones on average in eight semiconductors."}, "notes": ["Charges from +1 to −1 were calculated, in a supercell of 48 atoms whose images lie 11.1 Å apart. There, at one mean-value k-point, away from Γ, VASP relaxed twelve defect structures with PBEsol, and then, with r²SCAN+rVV10, the best at each charge that the defect held. A relaxation stops, often at its first step in the second functional, once it is predicted to gain under 4 meV more in the first or 8 meV in the second, and that gain is counted. One that runs out of steps may have up to 50 meV left. The size correction (after Kumagai and Oba) uses a static permittivity of 9.5 to 10.8 by axis, from our DFT code's perturbation theory with r²SCAN. That functional gives this crystal a direct gap of only 0.35 eV, so the permittivity is a rough one, from a coarse k-mesh that avoids the points of high symmetry.", "VASP then ran HSE06 on three of the defect's structures and on the perfect cell, with the atoms held. Those are the states that were stable in r²SCAN or might become so, and the hybrid hasn't tested any other charge. The valence-band top is the perfect cell's highest level, moved by r²SCAN's step from its k-point to the true top, and the gap of 0.9 eV is HSE06's by our DFT code. These values leave out spin–orbit coupling, which hardly changes the ground state's gap.", "Only its likeliest places were calculated, so a lower one may have been missed. Only the nearest neighbours are listed, so longer bonds may be left out.", "A shallow level's depth isn't the hybrid's own, since the model takes its mass and permittivity from the study in r²SCAN.", "The remaining notes are on the crystal's structure and ground state.", "r²SCAN+rVV10 puts Cu's and Ag's filled d levels too high, so such a compound's gap is typically 0.6 to 1.1 eV too narrow, and can close."], "values": {"host_band_gap_eV": 0.91, "stable_charges": [1, 0], "transition_levels": [{"charges": "+1/0", "above_valence_band_eV": 0.89, "below_conduction_band_eV": 0.01, "kind": "shallow donor"}]}, "structure": {"cell": {"a": 8.147, "b": 8.372, "c": 12.096}, "sites": [["Ag", "8b", 0.25, 0.25, 0], ["Cd", "4a", 0, 0, 0.2307], ["Sn", "4a", 0, 0, 0.7364], ["Se", "8c", 0, 0.2445, 0.8604], ["S", "8d", 0.2376, 0, 0.6143]], "relaxed_in": "r²SCAN+rVV10", "starting_structure": "a calculated one from the Open Quantum Materials Database"}, "ground_state": {"method": "r²SCAN+rVV10", "program": "our DFT code", "energy_above_hull_meV_per_atom": 24, "magnetic_order": "none"}, "notes_on_the_results": {"notes": ["As the Fermi level rises through the gap, the defect's charge goes from +1 to 0. (+1/0) is shallow: no deeper state of its electron was found, and a hydrogen-like model with a calculated band mass of 0.11 free-electron masses binds it by roughly 0.015 eV. No negative state was found to be stable in the gap (though the crossing (+1/−1) lies only 0.28 eV inside the conduction band).", "Counting from the valence-band top, the study from r²SCAN+rVV10's energies, in the same gap, has (+1/0) shallow, about 0.015 eV from the conduction-band bottom by a hydrogen-like model.", "At a charge of +1, it has 1 S at 1.37 Å, and 2 Ag atoms have moved 0.7 to 0.9 Å away from it."]}, "run_times": {"this_property": ["Our DFT code, r²SCAN single point, 2 runs (8 atoms): 11 s (45 k-points) and 28 s (180 k-points) on 4 vCPUs (AMD EPYC).", "Our DFT code, r²SCAN single point with band energies, 3 runs (8 atoms, 128 k-points): from 12 s (bands at 4 k-points) to 45 s (bands at 110 k-points) on 4 vCPUs (AMD EPYC), summing to 77 s.", "Our DFT code, HSE06 single point with band energies (8 atoms, 75 k-points, bands at 1 k-point): 93 s on 16 vCPUs (AMD EPYC).", "Our DFT code, HSE06 single point (8 atoms, 75 k-points): 62 s on 16 vCPUs (AMD EPYC).", "Our DFT code, r²SCAN single point with band energies (8 atoms, 5×5×5 k-mesh, bands at 4 k-points): 15 s on 4 vCPUs (AMD EPYC).", "Our DFT code, r²SCAN DFPT permittivity and Born charges with their ground state (8 atoms, 45 k-points): 8.3 min on 4 vCPUs (AMD EPYC).", "Our DFT code, r²SCAN DFPT Γ-point phonons with their ground state (8 atoms, 45 k-points): 12 min on 16 vCPUs (AMD EPYC).", "pydefect, finite-size charge corrections, 20 runs: 2 to 3 s each on 4 vCPUs, summing to 42 s.", "Its runs, timed or not, include those on the perfect crystal, and the semilocal search for the defect's structures."]}}